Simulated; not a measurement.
{"formula": "Au2O(SeO3)2", "space_group": "Pba2", "property": "point defect", "of": {"defect": "interstitial H"}, "method": {"name": "HSE06 supercell at one k-point, with the atoms held where r²SCAN+rVV10 left them after a search in PBEsol, and corrected for its size", "program": "VASP 6.6.1, with our DFT code for the band gap and the permittivities, and pydefect 0.10.1 for the correction", "known_error": "This sort of defect wasn't checked systematically, but donors' levels deeper than 0.1 eV were 0.3 eV from measured ones on average, and anion vacancies' 0.5 eV."}, "notes": ["Charges from +1 to −1 were calculated, in a supercell of 88 atoms whose images lie 10.5 Å apart. There, at one mean-value k-point, away from Γ, VASP relaxed 13 defect structures with PBEsol, and then, with r²SCAN+rVV10, the best at each charge that the defect held. A relaxation stops, often at its first step in the second functional, once it is predicted to gain under 4 meV more in the first or 8 meV in the second, and that gain is counted. One that runs out of steps may have up to 50 meV left. The size correction (after Kumagai and Oba) uses a static permittivity of 4.3 to 9.6 by axis.", "Each charge's spin was chosen at a k-point that splits degenerate levels, and in PBEsol unless another came close there, so a higher one may be the true one. Only its likeliest places were calculated, so a lower one may have been missed. Only the nearest neighbours are listed, so longer bonds may be left out.", "The remaining notes are on the crystal's structure and ground state.", "In our tests on compounds of Rh, Ir, Pd, Pt or Au with oxygen or a halogen, the gap in r²SCAN+rVV10 was typically 30 to 50% narrower than HSE06's, which may itself be too wide."], "caution": "Some of these results are doubtful; see the notes after them.", "structure": {"cell": {"a": 6.911, "b": 11.419, "c": 3.977}, "sites": [["Au", "4c", 0.1927, 0.0645, 0], ["Se", "4c", 0.1059, 0.3271, 0.2644], ["O", "2a", 0, 0, 0.6879], ["O", "4c", 0.0324, 0.2107, 0.0148], ["O", "4c", 0.1223, 0.6247, 0.3614], ["O", "4c", 0.1587, 0.4173, 0.9298]], "relaxed_in": "r²SCAN+rVV10", "starting_structure": "a calculated one from the Materials Project"}, "values": {"host_band_gap_eV": 3.0, "stable_charges": [1, 0, -1], "transition_levels": [{"charges": "+1/0", "above_valence_band_eV": 2.18, "below_conduction_band_eV": 0.82}, {"charges": "0/-1", "above_valence_band_eV": 2.5, "below_conduction_band_eV": 0.5}]}, "ground_state": {"method": "r²SCAN+rVV10", "program": "our DFT code", "energy_above_hull_meV_per_atom": 5, "magnetic_order": "none"}, "notes_on_the_results": {"notes": ["VASP then ran HSE06 on three of the defect's structures and on the perfect cell, with the atoms held. Those are the states that were stable in r²SCAN or might become so, and the hybrid hasn't tested any other charge. The valence-band top is the perfect cell's highest level, moved by r²SCAN's step from its k-point to the true top, and the gap of 3.0 eV is HSE06's by our DFT code. These values leave out spin–orbit coupling, which widens the ground state's gap by 0.03 eV.", "As the Fermi level rises through the gap, the defect's charge goes from +1 to 0, then −1. (+1/0) lies 2.18 eV above the valence-band top and 0.82 eV below the conduction-band bottom. (0/−1) lies 2.50 eV above the valence-band top and 0.50 eV below the conduction-band bottom.", "Counting from the valence-band top, the study from r²SCAN+rVV10's energies, in the same gap, has (+1/0) at 2.06 eV; (0/−1) at 2.59 eV.", "At a charge of +1, it has 1 O at 0.99 Å. At a charge of 0, with one unpaired electron and 52% of the atoms' spin on one Au, it has 1 O at 0.98 Å. At a charge of −1, with two unpaired electrons and 69% of the atoms' spin on two Au and one O, it has 1 O at 0.98 Å.", "At a charge of 0, HSE06 leaves a force of 1.2 eV/Å, net of any in the perfect cell, on an atom, so that state might gain up to some tenths of an eV by relaxing.", "HSE06 often makes so wide a gap too narrow, by a few tenths of an eV or, in the widest, by over 2 eV, so levels may lie further from one edge or both than is given, and one just inside the true gap may be missed."]}, "run_times": {"this_property": ["Our DFT code, r²SCAN single point, 2 runs (22 atoms): 20 s (30 k-points) and 49 s (120 k-points) on 4 vCPUs (AMD EPYC).", "Our DFT code, r²SCAN single point with band energies (22 atoms, 30 k-points, bands at 72 k-points): 19 s on 16 vCPUs (AMD EPYC).", "Our DFT code, r²SCAN single point with band energies, 3 runs (22 atoms): from 22 s (30 k-points, bands at 8 k-points) to 32 s (30 k-points, bands at 26 k-points) on 4 vCPUs (AMD EPYC), summing to 81 s.", "Our DFT code, HSE06 single point with band energies (22 atoms, 30 k-points, bands at 2 k-points): 1.9 min on 16 vCPUs (AMD EPYC).", "Our DFT code, r²SCAN DFPT Γ-point phonons, permittivity and Born charges with their ground state (22 atoms, 48 k-points, further k-points of its own for the field's response): 12 min on 4 vCPUs (Intel Xeon Platinum 8124M).", "pydefect, finite-size charge corrections, 15 runs: 2 to 3 s each on 4 vCPUs, summing to 37 s.", "Its runs, timed or not, include those on the perfect crystal, and the semilocal search for the defect's structures."]}}